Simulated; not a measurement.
{"formula": "Cs3NiCl7", "space_group": "P4/mbm", "property": "spin–orbit splittings at the band edges", "method": {"name": "r²SCAN with spin–orbit coupling", "program": "dft", "known_error": "In our tests on 11 semiconductors with no atom heavier than tellurium, r²SCAN's split-off energies were typically 5% under the measured ones (in Carrier and Wei, arXiv:cond-mat/0403409), while its gaps are usually too narrow, and its spin splittings have had only one test against measurement (Sakano et al., arXiv:1205.3005)."}, "notes": ["The bands, and so the gap, were made self-consistent with spin–orbit coupling, with no atom moved.", "The crystal has an inversion, which with time reversal keeps every level twofold, so no band's spins are split.", "The remaining notes are on the crystal's structure and ground state.", "In a compound of low-spin Fe, Co or Ni without moments, the gap in r²SCAN+U+rVV10 can be too wide as well as too narrow."], "structure": {"cell": {"a": 9.629, "c": 7.104}, "sites": [["Cs", "2a", 0, 0, 0], ["Cs", "4h", 0.1803, 0.6803, 0.5], ["Ni", "2d", 0, 0.5, 0], ["Cl", "2b", 0, 0, 0.5], ["Cl", "4g", 0.1638, 0.6638, 0], ["Cl", "8k", 0.3842, 0.8842, 0.2211]], "relaxed_in": "r²SCAN+U+rVV10 (U = 2.4 eV on Ni)", "starting_structure": "a calculated one from the Alexandria database"}, "values": {"r²SCAN_gap_without_the_coupling_eV": 0.85, "r²SCAN_gap_with_the_coupling_eV": 0.82, "valence_top_at": "Γ", "conduction_bottom_at": "A", "valence_spin_splitting_meV": 0, "valence_spin_splitting_coefficient_α_eV_Å": 0, "conduction_spin_splitting_meV": 0, "conduction_spin_splitting_coefficient_α_eV_Å": 0}, "ground_state": {"method": "r²SCAN+U+rVV10", "program": "dft", "energy_above_hull_meV_per_atom": 97, "magnetic_order": "none"}, "notes_on_the_results": {"notes": ["Without the coupling, neither edge is a threefold level that lies clear of the other bands, so no split-off energy is given."]}, "run_times": {"this_property": ["r²SCAN single point, 2 runs (22 atoms): 13 s (16 k-points) and 15 s (72 k-points) on 4 vCPUs (AMD EPYC).", "r²SCAN single point with band energies, 2 runs (22 atoms, 54 k-points): 11 s (bands at 39 k-points) and 12 s (bands at 27 k-points) on 16 vCPUs (AMD EPYC).", "r²SCAN+SOC single point with band energies (22 atoms, 24 k-points, with a search for the band edges over many further k-points): 18 s on 16 vCPUs (AMD EPYC).", "Together these used 13 vCPU-minutes."]}}